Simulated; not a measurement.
{"material": "Zn₀.₈₁₂₅Mg₀.₁₈₇₅Te/GaSb on GaSb(110)", "family": "junctions between semiconductors of different families", "design": {"substrate": "GaSb", "face": "110", "first": "Zn0.8125Mg0.1875Te", "second": "GaSb"}, "junction": "Zn₀.₈₁₂₅Mg₀.₁₈₇₅Te/GaSb on GaSb(110)", "substrate": "GaSb", "face": "110", "method": "VASP. Each layer is strained to the substrate's lattice and relaxed in r²SCAN+rVV10. Its band edges are HSE06's, plus the shift that spin–orbit coupling gives the valence edge in r²SCAN. A superlattice of the two, relaxed in r²SCAN, lines them up. An alloy's conduction edge is the centre of its lowest unfolded valley. Its valence edge comes from the centre of its cell's three top levels, split again by the standard three-band formula, with its parents' calculated splitting under this strain and the cell's own strength of spin–orbit coupling.", "check_against_measurements": {"summary": "Against 14 measured junctions between families, the barrier for holes missed by 0.38 eV on average and by up to 0.75. Ten have germanium or its tin alloy as one side, six of them from one laboratory, and all ten steps came out too large in size. Only two join a III–V to a II–VI, and both came out about 0.2 eV too small. The other two, with silicon and copper chloride, came out 0.6 eV too small, and silicon-rich layers were left out of these rules after that was seen. Ten were measured on (001), where the offset depends on the interface's make-up, and all were calculated on (110). Barriers for electrons missed by 0.34 on average, their changes were no better than predicting none, and the gaps weren't scored.", "properties": {"barrier for holes": {"bar": "missed, with values 0.38 eV off on average against a bar of 0.34, though its error in a change is 0.17 where predicting no change has 0.49", "least_change_taken_as_resolved": "0.65 eV"}}, "failed": {"barrier for electrons": "an error in a change of 0.34 eV, against a bar of 0.17 and 0.33 for predicting no change"}}, "limits": "The atoms are at rest and the interfaces abrupt. Each layer is taken as coherent and uniform, whether or not it could be grown so. This method's gaps are mostly too small, by up to about 0.3 eV in cubic III–V compounds, 0.5 in cubic II–VI ones and 0.9 in ZnO, so it can close a narrow gap that is really open. Real interfaces between families mix and dope each other, which is left out. Against the centre of the top levels in cells of 256 atoms, in r²SCAN without spin–orbit coupling, an alloy's valence edge was mostly within 0.04 eV, but up to 0.12 too low in alloys of very unlike anions, whose highest, partly localised level lay up to 0.18 above it. The small cell also mixes the valleys, so the conduction edge can lie 0.3 eV above the cell's lowest level, and is then uncertain by about 0.1.", "definition": "A barrier is the step in energy that a carrier meets in passing from the first layer into the second, as the mean of the superlattice's two interfaces. For electrons it is the second layer's conduction edge less the first's, and for holes the first layer's valence edge less the second's.", "barriers_eV": {"HSE06": {"electrons": -0.594, "holes": -0.936}, "HSE06 with spin–orbit coupling": {"electrons": -0.594, "holes": -0.898}}, "alignment_as_calculated": "of type I, with both carriers in the second layer, though its smaller barrier is near enough to zero for the method's error to change the type", "first_layer": {"material": "Zn0.8125Mg0.1875Te", "cell": "one special quasirandom structure of 32 atoms", "unstrained_a_by_Vegards_law_A": 6.155, "mean_strain_in_plane_percent": -0.75, "strain_along_growth_axis_percent": 0.59, "mean_tensile_stress_in_plane_GPa": -0.7, "mean_bond_lengths_A": {"Mg–Te": 2.747, "Zn–Te": 2.638}, "band_gap_eV": {"HSE06": 2.345, "HSE06 with spin–orbit coupling": 2.085}, "HSE06_valleys_above_conduction_edge_eV": {"Γ": [0.0], "L": [0.51, 0.51, 0.41, 0.41], "X": [0.67, 0.72, 0.62], "Δ": [0.71, 0.73, 0.65]}, "splitting_of_top_two_valence_bands_from_its_parents_under_this_strain_eV": 0.055, "small_cells_own_highest_level_above_the_valence_edge_eV": -0.001, "structure_before_relaxing": {"cell_A": [[8.639, 0.0, 0.0], [0.0, 12.218, 0.0], [0.0, 0.0, 8.744]], "symbols": ["Zn", "Te", "Zn", "Te", "Zn", "Te", "Zn", "Te", "Zn", "Te", "Zn", "Te", "Zn", "Te", "Zn", "Te", "Zn", "Te", "Zn", "Te", "Mg", "Te", "Mg", "Te", "Zn", "Te", "Zn", "Te", "Mg", "Te", "Zn", "Te"], "positions_A": [[0.0, 0.0, 1.093], [0.0, 1.527, 3.279], [2.16, 3.054, 3.279], [2.16, 4.582, 1.093], [0.0, 0.0, 5.465], [0.0, 1.527, 7.651], [2.16, 3.054, 7.651], [2.16, 4.582, 5.465], [0.0, 6.109, 1.093], [0.0, 7.636, 3.279], [2.16, 9.164, 3.279], [2.16, 10.691, 1.093], [0.0, 6.109, 5.465], [0.0, 7.636, 7.651], [2.16, 9.164, 7.651], [2.16, 10.691, 5.465], [4.32, 0.0, 1.093], [4.32, 1.527, 3.279], [6.48, 3.054, 3.279], [6.48, 4.582, 1.093], [4.32, 0.0, 5.465], [4.32, 1.527, 7.651], [6.48, 3.054, 7.651], [6.48, 4.582, 5.465], [4.32, 6.109, 1.093], [4.32, 7.636, 3.279], [6.48, 9.164, 3.279], [6.48, 10.691, 1.093], [4.32, 6.109, 5.465], [4.32, 7.636, 7.651], [6.48, 9.164, 7.651], [6.48, 10.691, 5.465]]}, "structure_after_relaxing": {"cell_A": [[8.639, 0.0, 0.0], [0.0, 12.218, 0.0], [0.0, 0.0, 8.756]], "symbols": ["Zn", "Te", "Zn", "Te", "Zn", "Te", "Zn", "Te", "Zn", "Te", "Zn", "Te", "Zn", "Te", "Zn", "Te", "Zn", "Te", "Zn", "Te", "Mg", "Te", "Mg", "Te", "Zn", "Te", "Zn", "Te", "Mg", "Te", "Zn", "Te"], "positions_A": [[0.015, -0.013, 1.106], [-0.005, 1.494, 3.271], [2.117, 3.062, 3.254], [2.144, 4.594, 1.094], [0.02, -0.031, 5.449], [0.059, 1.425, 7.66], [2.112, 3.056, 7.691], [2.097, 4.507, 5.475], [0.019, 6.142, 1.107], [0.017, 7.631, 3.275], [2.138, 9.172, 3.258], [2.149, 10.681, 1.106], [0.026, 6.132, 5.457], [-0.003, 7.609, 7.668], [2.123, 9.167, 7.693], [2.103, 10.598, 5.468], [4.301, -0.012, 1.111], [4.313, 1.591, 3.205], [6.507, 3.059, 3.242], [6.484, 4.669, 1.165], [4.317, -0.001, 5.454], [4.246, 1.525, 7.737], [6.508, 3.072, 7.689], [6.557, 4.571, 5.392], [4.294, 6.142, 1.115], [4.318, 7.714, 3.218], [6.518, 9.172, 3.251], [6.489, 10.706, 1.097], [4.316, 6.139, 5.47], [4.316, 7.698, 7.743], [6.508, 9.171, 7.695], [6.55, 10.612, 5.471]]}}, "second_layer": {"material": "GaSb", "cell": "four atoms", "unstrained_a_by_Vegards_law_A": 6.109, "mean_strain_in_plane_percent": 0.0, "strain_along_growth_axis_percent": 0.0, "mean_tensile_stress_in_plane_GPa": -0.1, "mean_bond_lengths_A": {"Ga–Sb": 2.645}, "band_gap_eV": {"HSE06": 0.815, "HSE06 with spin–orbit coupling": 0.593}, "HSE06_valleys_above_conduction_edge_eV": {"Γ": [-0.0], "L": [0.19, 0.19, 0.19, 0.19], "Δ": [0.55, 0.55, 0.55], "X": [0.6, 0.6, 0.6]}, "r2SCAN_splitting_of_top_two_valence_bands_eV": 0.0, "structure_before_relaxing": {"cell_A": [[4.32, 0.0, 0.0], [0.0, 6.109, 0.0], [0.0, 0.0, 4.32]], "symbols": ["Ga", "Sb", "Ga", "Sb"], "positions_A": [[0.0, 0.0, 1.08], [0.0, 1.527, 3.24], [2.16, 3.054, 3.24], [2.16, 4.582, 1.08]]}, "structure_after_relaxing": {"cell_A": [[4.32, 0.0, 0.0], [0.0, 6.109, 0.0], [0.0, 0.0, 4.32]], "symbols": ["Ga", "Sb", "Ga", "Sb"], "positions_A": [[0.0, 0.0, 1.08], [0.0, 1.527, 3.24], [2.16, 3.054, 3.24], [2.16, 4.582, 1.08]]}}, "superlattice_before_relaxing": {"cell_A": [[8.639, 0.0, 0.0], [0.0, 12.218, 0.0], [0.0, 0.0, 34.79]], "symbols": ["Zn", "Te", "Zn", "Te", "Zn", "Te", "Zn", "Te", "Zn", "Te", "Zn", "Te", "Zn", "Te", "Zn", "Te", "Zn", "Te", "Zn", "Te", "Mg", "Te", "Mg", "Te", "Zn", "Te", "Zn", "Te", "Mg", "Te", "Zn", "Te", "Zn", "Te", "Zn", "Te", "Zn", "Te", "Zn", "Te", "Zn", "Te", "Zn", "Te", "Zn", "Te", "Zn", "Te", "Zn", "Te", "Zn", "Te", "Mg", "Te", "Mg", "Te", "Zn", "Te", "Zn", "Te", "Mg", "Te", "Zn", "Te", "Ga", "Sb", "Ga", "Sb", "Ga", "Sb", "Ga", "Sb", "Ga", "Sb", "Ga", "Sb", "Ga", "Sb", "Ga", "Sb", "Ga", "Sb", "Ga", "Sb", "Ga", "Sb", "Ga", "Sb", "Ga", "Sb", "Ga", "Sb", "Ga", "Sb", "Ga", "Sb", "Ga", "Sb", "Ga", "Sb", "Ga", "Sb", "Ga", "Sb", "Ga", "Sb", "Ga", "Sb", "Ga", "Sb", "Ga", "Sb", "Ga", "Sb", "Ga", "Sb", "Ga", "Sb", "Ga", "Sb", "Ga", "Sb", "Ga", "Sb", "Ga", "Sb", "Ga", "Sb"], "positions_A": [[0.015, 12.205, 1.106], [8.635, 1.494, 3.271], [2.117, 3.062, 3.254], [2.144, 4.594, 1.094], [0.02, 12.187, 5.449], [0.059, 1.425, 7.66], [2.112, 3.056, 7.691], [2.097, 4.507, 5.475], [0.019, 6.142, 1.107], [0.017, 7.631, 3.275], [2.138, 9.172, 3.258], [2.149, 10.681, 1.106], [0.026, 6.132, 5.457], [8.637, 7.609, 7.668], [2.123, 9.167, 7.693], [2.103, 10.598, 5.468], [4.301, 12.206, 1.111], [4.313, 1.591, 3.205], [6.507, 3.059, 3.242], [6.484, 4.669, 1.165], [4.317, 12.217, 5.454], [4.246, 1.525, 7.737], [6.508, 3.072, 7.689], [6.557, 4.571, 5.392], [4.294, 6.142, 1.115], [4.318, 7.714, 3.218], [6.518, 9.172, 3.251], [6.489, 10.706, 1.097], [4.316, 6.139, 5.47], [4.316, 7.698, 7.743], [6.508, 9.171, 7.695], [6.55, 10.612, 5.471], [0.015, 12.205, 9.861], [8.635, 1.494, 12.027], [2.117, 3.062, 12.01], [2.144, 4.594, 9.85], [0.02, 12.187, 14.205], [0.059, 1.425, 16.416], [2.112, 3.056, 16.447], [2.097, 4.507, 14.231], [0.019, 6.142, 9.863], [0.017, 7.631, 12.03], [2.138, 9.172, 12.013], [2.149, 10.681, 9.861], [0.026, 6.132, 14.212], [8.637, 7.609, 16.424], [2.123, 9.167, 16.449], [2.103, 10.598, 14.223], [4.301, 12.206, 9.867], [4.313, 1.591, 11.961], [6.507, 3.059, 11.997], [6.484, 4.669, 9.921], [4.317, 12.217, 14.21], [4.246, 1.525, 16.492], [6.508, 3.072, 16.445], [6.557, 4.571, 14.147], [4.294, 6.142, 9.871], [4.318, 7.714, 11.973], [6.518, 9.172, 12.007], [6.489, 10.706, 9.852], [4.316, 6.139, 14.226], [4.316, 7.698, 16.498], [6.508, 9.171, 16.451], [6.55, 10.612, 14.227], [0.0, -0.0, 18.591], [0.0, 1.527, 20.751], [2.16, 3.054, 20.751], [2.16, 4.582, 18.591], [0.0, -0.0, 22.911], [0.0, 1.527, 25.071], [2.16, 3.054, 25.071], [2.16, 4.582, 22.911], [0.0, -0.0, 27.23], [0.0, 1.527, 29.39], [2.16, 3.054, 29.39], [2.16, 4.582, 27.23], [0.0, -0.0, 31.55], [0.0, 1.527, 33.71], [2.16, 3.054, 33.71], [2.16, 4.582, 31.55], [0.0, 6.109, 18.591], [0.0, 7.636, 20.751], [2.16, 9.164, 20.751], [2.16, 10.691, 18.591], [0.0, 6.109, 22.911], [0.0, 7.636, 25.071], [2.16, 9.164, 25.071], [2.16, 10.691, 22.911], [0.0, 6.109, 27.23], [0.0, 7.636, 29.39], [2.16, 9.164, 29.39], [2.16, 10.691, 27.23], [0.0, 6.109, 31.55], [0.0, 7.636, 33.71], [2.16, 9.164, 33.71], [2.16, 10.691, 31.55], [4.32, -0.0, 18.591], [4.32, 1.527, 20.751], [6.48, 3.054, 20.751], [6.48, 4.582, 18.591], [4.32, -0.0, 22.911], [4.32, 1.527, 25.071], [6.48, 3.054, 25.071], [6.48, 4.582, 22.911], [4.32, -0.0, 27.23], [4.32, 1.527, 29.39], [6.48, 3.054, 29.39], [6.48, 4.582, 27.23], [4.32, -0.0, 31.55], [4.32, 1.527, 33.71], [6.48, 3.054, 33.71], [6.48, 4.582, 31.55], [4.32, 6.109, 18.591], [4.32, 7.636, 20.751], [6.48, 9.164, 20.751], [6.48, 10.691, 18.591], [4.32, 6.109, 22.911], [4.32, 7.636, 25.071], [6.48, 9.164, 25.071], [6.48, 10.691, 22.911], [4.32, 6.109, 27.23], [4.32, 7.636, 29.39], [6.48, 9.164, 29.39], [6.48, 10.691, 27.23], [4.32, 6.109, 31.55], [4.32, 7.636, 33.71], [6.48, 9.164, 33.71], [6.48, 10.691, 31.55]]}, "superlattice_after_relaxing": {"cell_A": [[8.639, 0.0, 0.0], [0.0, 12.218, 0.0], [0.0, 0.0, 34.79]], "symbols": ["Zn", "Te", "Zn", "Te", "Zn", "Te", "Zn", "Te", "Zn", "Te", "Zn", "Te", "Zn", "Te", "Zn", "Te", "Zn", "Te", "Zn", "Te", "Mg", "Te", "Mg", "Te", "Zn", "Te", "Zn", "Te", "Mg", "Te", "Zn", "Te", "Zn", "Te", "Zn", "Te", "Zn", "Te", "Zn", "Te", "Zn", "Te", "Zn", "Te", "Zn", "Te", "Zn", "Te", "Zn", "Te", "Zn", "Te", "Mg", "Te", "Mg", "Te", "Zn", "Te", "Zn", "Te", "Mg", "Te", "Zn", "Te", "Ga", "Sb", "Ga", "Sb", "Ga", "Sb", "Ga", "Sb", "Ga", "Sb", "Ga", "Sb", "Ga", "Sb", "Ga", "Sb", "Ga", "Sb", "Ga", "Sb", "Ga", "Sb", "Ga", "Sb", "Ga", "Sb", "Ga", "Sb", "Ga", "Sb", "Ga", "Sb", "Ga", "Sb", "Ga", "Sb", "Ga", "Sb", "Ga", "Sb", "Ga", "Sb", "Ga", "Sb", "Ga", "Sb", "Ga", "Sb", "Ga", "Sb", "Ga", "Sb", "Ga", "Sb", "Ga", "Sb", "Ga", "Sb", "Ga", "Sb", "Ga", "Sb", "Ga", "Sb"], "positions_A": [[0.012, 12.214, 1.059], [8.641, 1.419, 3.288], [2.121, 2.983, 3.266], [2.159, 4.544, 1.122], [0.026, 12.123, 5.456], [0.055, 1.376, 7.655], [2.116, 2.997, 7.677], [2.099, 4.453, 5.467], [0.011, 6.101, 1.056], [0.023, 7.546, 3.27], [2.15, 9.093, 3.24], [2.162, 10.664, 1.107], [0.026, 6.072, 5.458], [8.639, 7.555, 7.662], [2.129, 9.107, 7.673], [2.112, 10.533, 5.446], [4.319, 12.216, 1.051], [4.321, 1.522, 3.21], [6.516, 2.983, 3.207], [6.492, 4.55, 1.084], [4.321, 12.154, 5.452], [4.25, 1.467, 7.724], [6.502, 3.017, 7.651], [6.553, 4.516, 5.35], [4.322, 6.099, 1.047], [4.334, 7.634, 3.195], [6.531, 9.094, 3.253], [6.491, 10.665, 1.118], [4.312, 6.082, 5.454], [4.319, 7.636, 7.726], [6.508, 9.113, 7.678], [6.553, 10.554, 5.46], [0.018, 12.145, 9.847], [8.636, 1.434, 12.012], [2.12, 3.0, 11.981], [2.148, 4.537, 9.829], [0.023, 12.105, 14.175], [0.064, 1.376, 16.378], [2.106, 3.059, 16.465], [2.097, 4.435, 14.196], [0.021, 6.082, 9.85], [0.022, 7.57, 12.016], [2.147, 9.109, 11.985], [2.152, 10.623, 9.838], [0.025, 6.054, 14.189], [8.633, 7.558, 16.393], [2.115, 9.158, 16.473], [2.108, 10.522, 14.195], [4.303, 12.148, 9.853], [4.314, 1.525, 11.954], [6.505, 2.998, 11.961], [6.486, 4.607, 9.884], [4.315, 12.138, 14.191], [4.233, 1.471, 16.47], [6.502, 3.027, 16.412], [6.546, 4.506, 14.108], [4.297, 6.084, 9.856], [4.324, 7.649, 11.964], [6.522, 9.111, 11.976], [6.489, 10.649, 9.83], [4.305, 6.068, 14.21], [4.314, 7.651, 16.481], [6.51, 9.162, 16.458], [6.548, 10.543, 14.191], [0.004, -0.021, 18.675], [-0.008, 1.618, 20.75], [2.156, 3.14, 20.75], [2.145, 4.612, 18.555], [-0.005, 0.076, 22.912], [-0.004, 1.594, 25.081], [2.155, 3.121, 25.088], [2.156, 4.647, 22.925], [-0.002, 0.065, 27.242], [-0.001, 1.593, 29.403], [2.158, 3.121, 29.413], [2.157, 4.648, 27.25], [0.0, 0.083, 31.571], [0.004, 1.548, 33.766], [2.165, 3.047, 33.667], [2.161, 4.662, 31.573], [-0.001, 6.13, 18.684], [-0.001, 7.735, 20.773], [2.155, 9.251, 20.787], [2.147, 10.685, 18.581], [-0.004, 6.174, 22.917], [-0.003, 7.702, 25.08], [2.155, 9.232, 25.092], [2.155, 10.772, 22.94], [-0.002, 6.176, 27.243], [-0.001, 7.704, 29.403], [2.158, 9.231, 29.415], [2.157, 10.757, 27.253], [0.001, 6.192, 31.57], [0.003, 7.658, 33.765], [2.165, 9.156, 33.66], [2.161, 10.772, 31.571], [4.304, -0.029, 18.69], [4.316, 1.607, 20.766], [6.471, 3.149, 20.779], [6.476, 4.653, 18.622], [4.317, 0.074, 22.925], [4.317, 1.596, 25.087], [6.477, 3.12, 25.103], [6.475, 4.647, 22.95], [4.318, 0.064, 27.242], [4.319, 1.596, 29.397], [6.479, 3.121, 29.413], [6.478, 4.65, 27.258], [4.32, 0.083, 31.559], [4.323, 1.54, 33.752], [6.481, 3.043, 33.65], [6.48, 4.662, 31.567], [4.305, 6.126, 18.697], [4.306, 7.725, 20.789], [6.47, 9.249, 20.759], [6.481, 10.705, 18.554], [4.316, 6.173, 22.931], [4.315, 7.704, 25.086], [6.477, 9.23, 25.086], [6.475, 10.764, 22.926], [4.318, 6.175, 27.244], [4.318, 7.706, 29.398], [6.479, 9.232, 29.414], [6.478, 10.756, 27.25], [4.32, 6.191, 31.558], [4.321, 7.648, 33.752], [6.479, 9.157, 33.67], [6.48, 10.77, 31.575]]}, "run_times": ["r²SCAN+rVV10 relaxation of a strained layer in VASP, 2 runs (4 to 32 atoms): 118 to 2,128 s each on 16 vCPUs (AMD EPYC).", "r²SCAN and HSE06 levels of a strained layer in VASP, 2 runs (4 to 32 atoms): 167 to 2,072 s each on 16 vCPUs (AMD EPYC, Intel Xeon).", "r²SCAN levels of a strained layer, without and with spin–orbit coupling, in VASP, 2 runs (4 to 32 atoms): 142 to 1,157 s each on 16 vCPUs (AMD EPYC).", "r²SCAN relaxation of the superlattice in VASP (128 atoms): 2,524 s on 60 vCPUs (AMD EPYC)."]}